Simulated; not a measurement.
{"formula": "Ba2SrIrO6", "space_group": "C2/m", "property": "surface energy and band edges", "of": {"face": "(2 0 -1)", "terminations": ["Sr, with BaO2 at 1.22 Å beneath it as cut", "BaO2, with O at 0.46 Å beneath it as cut"]}, "method": {"name": "r²SCAN on a slab", "program": "dft"}, "notes": ["Those differ slightly, which adds to the error of any difference between the runs, and can by itself fail a check.", "The slab's two sides differ, so its energy and stress are their means, and any pair of numbers is in the order of the terminations.", "The slab is bare and stoichiometric. A learned potential (PET-OMat) chose its cut.", "The values leave out spin–orbit coupling.", "The remaining notes are on the crystal's structure and ground state.", "The magnetic orders were compared without spin–orbit coupling, which is strong on Ir, and can change which is lowest.", "r²SCAN can choose the wrong magnetic order, or give one to a crystal that really has none."], "caution": "Some of these results are doubtful; see the notes after them.", "structure": {"cell": {"a": 10.417, "b": 6.01, "c": 6.116, "beta": 125.07}, "sites": [["Ba", "4i", 0.247, 0, 0.7421], ["Sr", "2a", 0, 0, 0], ["Ir", "2d", 0, 0.5, 0.5], ["O", "4i", 0.2787, 0, 0.2177], ["O", "8j", 0.0336, 0.2737, 0.3139]], "relaxed_in": "r²SCAN", "starting_structure": "a measured one from the Crystallography Open Database", "slab": {"atoms": 100, "thickness_A": 24.7, "surface_cell": {"a": 6.01, "b": 10.57, "gamma": 90.0}}}, "values": {"mean_surface_energy_J_per_m2": null, "ionisation_energy_eV": null, "electron_affinity_eV": null}, "ground_state": {"method": "r²SCAN", "program": "dft", "energy_above_hull_meV_per_atom": 0, "magnetic_order": "antiferromagnetic"}, "notes_on_the_results": {"notes": ["As cut, the slab has an electric field inside, from a polar cut or from charge that passes between its sides, and it wasn't relaxed. Another termination of this face needn't have one. Such a field tilts a slab's levels, and makes its energy depend on its thickness. So its figures are unreliable, and none is given as a value.", "The cut breaks 12.6 Ba–O (2.84 Å) and 9.4 Sr–O (2.40 Å) bonds per nm², besides 6.3 Ba–O (3.41 Å) contacts, for the two new faces together.", "The remaining notes are on the crystal's structure and ground state.", "The crystal's relaxation began in space group R-3m with 10 atoms in the primitive cell, and didn't keep that symmetry.", "Without a U, the gap in r²SCAN of a compound with moments on an open d shell can be several times too narrow."], "on_the_method": {"known_error": "None applies, since it gives no value."}}, "run_times": {"this_property": ["The learned potential PET-OMat, first guess at the structure, which DFT may not use (20 atoms): 9 s on 4 vCPUs (Intel Xeon).", "The learned potential PET-OMat, screening and relaxations of candidate slabs, 3 runs (at most 96 atoms): from 91 s (1 face) to 4.9 min (12 faces) on 16 vCPUs (Intel Xeon), summing to 8.0 min.", "r²SCAN single point, 17 runs (spin-polarised): from 15 s (20 atoms, 128 k-points) to 9.2 min (80 atoms, 54 k-points, cell with vacuum) on 16 vCPUs (AMD EPYC), summing to 37 min.", "r²SCAN single point (100 atoms, 54 k-points, spin-polarised, cell with vacuum): 7.6 min on 32 vCPUs (AMD EPYC).", "r²SCAN relaxation in a fixed cell, 6 runs (spin-polarised, cell with vacuum): from 1.8 min (60 atoms, 9 k-points, 5 steps) to 6.4 min (100 atoms, 12 k-points, 8 steps) on 16 vCPUs (AMD EPYC), summing to 25 min.", "r²SCAN single point with band energies, 4 runs (spin-polarised): from 11 s (20 atoms, 75 k-points, bands at 1 k-point) to 14 min (100 atoms, 16 k-points, bands at 20 k-points, cell with vacuum) on 16 vCPUs (AMD EPYC), summing to 25 min.", "r²SCAN single point with band energies (20 atoms, 24 k-points, bands at 1 k-point, spin-polarised): 13 s on 4 vCPUs (AMD EPYC).", "HSE06 single point with band energies (20 atoms, 24 k-points, bands at 3 k-points, spin-polarised): 35 s on 16 vCPUs (AMD EPYC).", "HSE06 single point, unfinished, 3 runs (60 atoms, spin-polarised, cell with vacuum): from 5.0 h (4 k-points) to 5.0 h (6 k-points) on 16 vCPUs (AMD EPYC), summing to 15 h.", "r²SCAN single point (80 atoms, 15 k-points, spin-polarised, cell with vacuum): 26 min on 16 vCPUs (AMD EPYC).", "Together these used 276 vCPU-hours.", "These runs were for 5 cuts of its faces together."]}}